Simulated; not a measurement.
{"formula": "Mg2GeO4", "space_group": "Fddd", "property": "infrared spectrum", "method": {"name": "r²SCAN, from the harmonic vibrations at Γ and the Born charges", "program": "dft", "known_error": "In our tests of r²SCAN on 200 measured infrared and Raman lines of 41 crystals, half of the frequencies were within 1.6% and nine in ten within 7%, soft ones worst, but no intensity was compared with a measurement."}, "notes": ["By symmetry, the optical modes are 4Ag + 6B1g + 5B2g + 6B3g, seen in Raman spectra alone; 5B1u + 4B2u + 5B3u, seen in infrared spectra alone; and 4Au, seen in neither.", "Only a few kinds of bond are examined in naming a mode's motion, so it may also stretch others.", "The lines are at their harmonic, transverse frequencies, and a negative one is imaginary. Stability away from Γ wasn't calculated. Intensities are areas, averaged over directions and for a mole of the formula as it's written. A relative one has the largest as 100, and is null where symmetry forbids the line. Brackets give the direction of the field that is absorbed. Only the main shares of the kinetic energy are given.", "The remaining notes are on the crystal's structure and ground state.", "The gap in r²SCAN is typically 20 to 30% too narrow, by our tests."], "caution": "Some of these results are doubtful; see the notes after them.", "structure": {"origin_choice": 2, "cell": {"a": 5.995, "b": 9.602, "c": 10.804}, "sites": [["Mg", "16f", 0.125, 0.4314, 0.125], ["Ge", "8a", 0.125, 0.125, 0.125], ["O", "32h", 0.0343, 0.2529, 0.4572]], "relaxed_in": "r²SCAN", "starting_structure": "a calculated one from the Alexandria database"}, "values": {"infrared_active_lines": 14, "strongest_line_cm-1": null, "as_calculated_for_the_unstable_structure": {"strongest_line_cm-1": 513, "its_intensity_km_per_mol": 626, "total_intensity_km_per_mol": 3878, "highest_polar_longitudinal_frequency_cm-1": 834, "lines": [{"frequency_cm-1": -52, "symmetry": "B3u (∥ a)", "relative_intensity": 82, "raman_active": false, "kinetic_energy": "Mg 77%", "motion": "stretches Mg–O"}, {"frequency_cm-1": 69, "symmetry": "B2g", "relative_intensity": null, "raman_active": true, "kinetic_energy": "O 80%, Mg 18%", "motion": "turns GeO₄ groups"}, {"frequency_cm-1": 88, "symmetry": "B3g", "relative_intensity": null, "raman_active": true, "kinetic_energy": "Mg 88%", "motion": "stretches Mg–O"}, {"frequency_cm-1": 154, "symmetry": "B2g", "relative_intensity": null, "raman_active": true, "kinetic_energy": "Ge 53%, O 32%", "motion": "shifts GeO₄ groups"}, {"frequency_cm-1": 155, "symmetry": "B1g", "relative_intensity": null, "raman_active": true, "kinetic_energy": "Ge 59%, O 31%", "motion": "shifts GeO₄ groups"}, {"frequency_cm-1": 157, "symmetry": "B3g", "relative_intensity": null, "raman_active": true, "kinetic_energy": "Ge 70%, O 22%", "motion": "shifts GeO₄ groups"}, {"frequency_cm-1": 170, "symmetry": "B3u (∥ a)", "relative_intensity": 19, "raman_active": false, "kinetic_energy": "O 72%, Mg 26%", "motion": "turns GeO₄ groups"}, {"frequency_cm-1": 190, "symmetry": "Ag", "relative_intensity": null, "raman_active": true, "kinetic_energy": "O 59%, Mg 41%", "motion": "bends GeO₄ groups"}, {"frequency_cm-1": 193, "symmetry": "B1u (∥ c)", "relative_intensity": 8, "raman_active": false, "kinetic_energy": "Mg 78%", "motion": "stretches Mg–O"}, {"frequency_cm-1": 197, "symmetry": "B1g", "relative_intensity": null, "raman_active": true, "kinetic_energy": "Mg 43%, O 42%"}, {"frequency_cm-1": 234, "symmetry": "B1u (∥ c)", "relative_intensity": 13, "raman_active": false, "kinetic_energy": "O 83%", "motion": "turns GeO₄ groups"}, {"frequency_cm-1": 244, "symmetry": "B3g", "relative_intensity": null, "raman_active": true, "kinetic_energy": "O 49%, Mg 48%"}, {"frequency_cm-1": 253, "symmetry": "B2u (∥ b)", "relative_intensity": 0, "raman_active": false, "kinetic_energy": "O 99%", "motion": "turns GeO₄ groups"}, {"frequency_cm-1": 263, "symmetry": "Au", "relative_intensity": null, "raman_active": false, "kinetic_energy": "Mg 91%", "motion": "stretches Mg–O"}, {"frequency_cm-1": 273, "symmetry": "B1g", "relative_intensity": null, "raman_active": true, "kinetic_energy": "Mg 60%, O 40%", "motion": "stretches Mg–O"}, {"frequency_cm-1": 280, "symmetry": "B2u (∥ b)", "relative_intensity": 69, "raman_active": false, "kinetic_energy": "Mg 73%, Ge 16%"}, {"frequency_cm-1": 294, "symmetry": "B3u (∥ a)", "relative_intensity": 34, "raman_active": false, "kinetic_energy": "O 78%, Ge 22%", "motion": "bends GeO₄ groups"}, {"frequency_cm-1": 297, "symmetry": "Ag", "relative_intensity": null, "raman_active": true, "kinetic_energy": "Mg 54%, O 46%"}, {"frequency_cm-1": 308, "symmetry": "B2g", "relative_intensity": null, "raman_active": true, "kinetic_energy": "Mg 59%, O 34%", "motion": "stretches Mg–O"}, {"frequency_cm-1": 358, "symmetry": "Au", "relative_intensity": null, "raman_active": false, "kinetic_energy": "O 95%", "motion": "bends GeO₄ groups"}, {"frequency_cm-1": 368, "symmetry": "B1u (∥ c)", "relative_intensity": 6, "raman_active": false, "kinetic_energy": "O 43%, Mg 36%, Ge 21%"}, {"frequency_cm-1": 423, "symmetry": "B3g", "relative_intensity": null, "raman_active": true, "kinetic_energy": "O 96%", "motion": "bends GeO₄ groups"}, {"frequency_cm-1": 450, "symmetry": "Ag", "relative_intensity": null, "raman_active": true, "kinetic_energy": "O 95%", "motion": "bends GeO₄ groups"}, {"frequency_cm-1": 459, "symmetry": "B2u (∥ b)", "relative_intensity": 94, "raman_active": false, "kinetic_energy": "O 74%, Ge 25%", "motion": "bends GeO₄ groups"}, {"frequency_cm-1": 459, "symmetry": "B1g", "relative_intensity": null, "raman_active": true, "kinetic_energy": "O 44%, Mg 44%"}, {"frequency_cm-1": 472, "symmetry": "B3u (∥ a)", "relative_intensity": 2, "raman_active": false, "kinetic_energy": "Mg 70%, O 21%", "motion": "stretches Mg–O"}, {"frequency_cm-1": 480, "symmetry": "B3g", "relative_intensity": null, "raman_active": true, "kinetic_energy": "Mg 55%, O 38%", "motion": "stretches Mg–O"}, {"frequency_cm-1": 496, "symmetry": "B1g", "relative_intensity": null, "raman_active": true, "kinetic_energy": "O 58%, Mg 41%", "motion": "stretches Mg–O"}, {"frequency_cm-1": 513, "symmetry": "B1u (∥ c)", "relative_intensity": 100, "raman_active": false, "kinetic_energy": "Mg 56%, O 44%", "motion": "stretches Mg–O"}, {"frequency_cm-1": 537, "symmetry": "B2g", "relative_intensity": null, "raman_active": true, "kinetic_energy": "O 72%, Ge 21%", "motion": "bends GeO₄ groups"}, {"frequency_cm-1": 547, "symmetry": "Au", "relative_intensity": null, "raman_active": false, "kinetic_energy": "O 96%", "motion": "bends GeO₄ groups"}, {"frequency_cm-1": 709, "symmetry": "B3u (∥ a)", "relative_intensity": 72, "raman_active": false, "kinetic_energy": "O 81%, Ge 18%", "motion": "stretches Ge–O antisymmetrically"}, {"frequency_cm-1": 730, "symmetry": "B1u (∥ c)", "relative_intensity": 70, "raman_active": false, "kinetic_energy": "O 84%", "motion": "stretches Ge–O antisymmetrically"}, {"frequency_cm-1": 733, "symmetry": "B3g", "relative_intensity": null, "raman_active": true, "kinetic_energy": "O 85%", "motion": "stretches Ge–O antisymmetrically"}, {"frequency_cm-1": 768, "symmetry": "B2u (∥ b)", "relative_intensity": 51, "raman_active": false, "kinetic_energy": "O 82%, Ge 18%", "motion": "stretches Ge–O antisymmetrically"}, {"frequency_cm-1": 783, "symmetry": "B1g", "relative_intensity": null, "raman_active": true, "kinetic_energy": "O 84%", "motion": "stretches Ge–O antisymmetrically"}, {"frequency_cm-1": 783, "symmetry": "Au", "relative_intensity": null, "raman_active": false, "kinetic_energy": "O 100%", "motion": "stretches Ge–O symmetrically"}, {"frequency_cm-1": 798, "symmetry": "B2g", "relative_intensity": null, "raman_active": true, "kinetic_energy": "O 82%, Ge 18%", "motion": "stretches Ge–O antisymmetrically"}, {"frequency_cm-1": 801, "symmetry": "Ag", "relative_intensity": null, "raman_active": true, "kinetic_energy": "O 100%", "motion": "stretches Ge–O symmetrically"}]}}, "ground_state": {"method": "r²SCAN", "program": "dft", "energy_above_hull_meV_per_atom": 127, "magnetic_order": "none"}, "notes_on_the_results": {"notes": ["The second strongest line, at 459 cm⁻¹, is 94% as strong as the strongest, so a small error could make them change places. No line or strength counts as a value, since the structure is unstable.", "The Born charges, as means over directions and each element's atoms, are 2.15 for Mg, 2.89 for Ge and −1.80 for O. A line's dipole needn't follow from the mean Born charges, since their principal values run from −2.18 to −1.50 for O.", "An imaginary frequency means that in r²SCAN the crystal would distort along that vibration. Moving the atoms along the vibration at 52i cm⁻¹ would lower the space group to Fdd2.", "The remaining notes are on the crystal's structure and ground state.", "The crystal lies 127 meV per atom above another structure of this formula, a measured one (COD 9010486) in space group Fd-3m."]}, "run_times": {"this_property": ["r²SCAN DFPT Γ-point phonons, permittivity and Born charges with their ground state (14 atoms, 4×4×4 k-mesh, further k-points of its own for the field's response): 22 s on 16 vCPUs (Intel Xeon)."]}}